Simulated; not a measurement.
{"property": "adsorption energy beyond DFT", "adsorbate": "Hacac", "adsorbate_name": "acetylacetone (enol)", "adsorbate_formula": "C5H8O2", "surface": "bare TiN(100)", "series": ["Adsorption of the β-diketones on bare TiN(100), changing the end groups", "Adsorption of Hacac on the bare (100) faces of cubic nitrides and carbides, changing the compound", "Adsorption of Hacac on the metals, nitrides and oxides that meet in selective deposition, changing the surface"], "definition": "The energy of the slab with one adsorbate, less those of the relaxed clean slab and the free adsorbate, so that a negative one means binding. It has no zero-point, thermal or spin–orbit term.", "slab": "The slab was cut from the bulk crystal, with 4 atomic layers. The lowest 2 are held at the bulk's places. Its cell has 52 Ti and 52 N, and one adsorbate on one side, which is 0.86 per nm².", "structures": "A value beyond DFT is from single points on r²SCAN+rVV10's lattice and structures, and not at its own minimum. The structure with the adsorbate is the lowest found in which it stays whole, from poses that learned potentials proposed. 2 of its O are each bonded to 1 Ti of the surface; 1 of its C is bonded to 1 Ti of the surface.", "methods": {"RPA": "Exact exchange and the RPA's correlation on PBEsol's orbitals, with PAW, cutoffs of 570 eV for the orbitals and 200 eV for the response, and the DFT code's own corrections for that cutoff and for the mesh. It takes the whole slab, without spin, in a cell 24 Å high, with a shifted 2×2 mesh, and the free adsorbate in a box. The slab has Fermi–Dirac smearing of 0.1 eV.", "the functionals": "Plane-wave PAW DFT, with a dipole correction and Gaussian smearing of 0.2 eV, extrapolated to none. r²SCAN+rVV10 relaxed the slabs at a cutoff of 570 eV with a shifted 2×2 mesh, and their energies are single points with a Γ-centred 3×3 mesh. rev-vdW-DF2 and vdW-DF2 each relaxed the lowest structure and its references again, with no search of its own (so a looser form may be lower in it) and with the slab scaled to its own lattice, at 510 eV (570 for vdW-DF2). The free adsorbate is in a box, at Γ with 0.01 eV of smearing, relaxed from a conformer that the learned potential OrbMol chose. The DFT code's cutoffs are the middle of a smooth edge, and its single points have its search for lower electronic states. The slab's runs have no spin."}, "known_errors": {"beyond DFT": "This sort of face and adsorbate is unchecked against measurements. In tests of convergence alone, a finer mesh or a higher response cutoff moved the RPA by 0.01 eV (1%) on average.", "the functionals": "Against 5 measured energies of small molecules on RuO₂, IrO₂ and TiN, r²SCAN+rVV10 failed our check. It missed them by 0.47 eV on average (41% of their mean), mostly binding too strongly. The other methods' errors in the energies were 31% in rev-vdW-DF2, 17% in vdW-DF2 and 36% in RPBE. Against the RPA on its own structures, on Cu, Ru, Mo and TiN, r²SCAN+rVV10 bound molecules more strongly by 0.42 eV on average (44%, in 38 cases), and atoms and radicals by 0.45 eV (12%, in 17). rev-vdW-DF2 did so by 21% and 13%. In 70 random cases, two searches that were at least as thorough as this one differed by over 0.05 eV in five (by up to 1.2 eV, or about 50%), and in a sixth only one of them found a minimum with the molecule whole. So a lower structure is missed in a few per cent or more. In 25 cases, 1.3 to 2 times the area moved the energy by 0.02 eV on average (1%), and 0.19 at most. On ten metallic faces two more held layers moved CO's and O's energies by 0.06 eV on average (2%), and by 0.13 at most. "}, "adsorption_energy_eV": {"RPA": -1.72, "r²SCAN+rVV10": -2.19, "rev-vdW-DF2": -1.7, "vdW-DF2": -1.54}, "agreement": "All the methods agree on the sign.", "structure": {"about": "In Å, from the slab's nearest atom, with z along the outward normal.", "cell_ang": [[10.77, 0.0, 0.0], [0.0, 10.77, 0.0], [0.0, 0.0, 27.0]], "adsorbate": ["C 0.13 2.34 3.05", "C 0.99 1.30 2.39", "O 0.32 0.21 1.96", "C 2.36 1.36 2.41", "C 3.33 0.31 2.04", "C 4.46 0.16 3.04", "O 2.65 -1.01 1.96", "H 0.69 3.25 3.26", "H -0.26 1.94 3.99", "H -0.73 2.58 2.42", "H 2.79 2.25 2.85", "H 5.15 -0.62 2.72", "H 5.02 1.10 3.12", "H 4.09 -0.10 4.04", "H 1.70 -0.82 2.15"], "nearest_atoms_of_the_slab": ["Ti 0.00 0.00 0.00", "Ti 2.50 -1.66 -0.10", "Ti 4.13 0.82 -0.03", "N -0.42 2.08 -0.11", "N 2.05 0.42 -0.25", "N 4.59 -1.26 -0.11", "N 0.42 -2.08 -0.06", "Ti 1.67 2.47 -0.15", "Ti -0.82 4.14 -0.21", "N 3.74 2.90 -0.06", "N -2.07 -0.42 -0.07", "Ti 6.63 -0.83 -0.21", "Ti -2.48 1.65 -0.21", "N 6.21 1.23 -0.05", "N 2.91 -3.73 -0.06", "N -2.89 3.72 -0.05", "N 1.25 4.55 -0.05"]}, "run_times": ["the RPA on PBEsol's orbitals, in the DFT code (119 atoms): 302 s on one H100.", "the RPA on PBEsol's orbitals, in the DFT code (104 atoms): 251 s on one H200.", "the RPA on PBEsol's orbitals, for the free adsorbate, in the DFT code (15 atoms): 66 s on one H100."]}